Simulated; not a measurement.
{"formula": "Rb2CePuS4", "space_group": "P2/m", "property": "Bader charges", "method": {"name": "r²SCAN+rVV10, with Bader's analysis of the density", "program": "our DFT code", "known_error": "In our tests on over 100 crystals, our DFT code's and VASP's mean charges of an element differed by 0.01 e in the median, and by about 0.3 e at most, in perchlorates, where our DFT code's match a calculation with all the electrons."}, "notes": ["A Bader charge is not an oxidation state: in a salt it's usually smaller, and in an alloy it also counts how the atoms share the space.", "Our own script averages the atoms' charges, and gives any maximum of the density on a bond between two like atoms of a non-metal or metalloid to those atoms.", "The values leave out spin–orbit coupling.", "The remaining notes are on the crystal's structure and ground state.", "r²SCAN leaves the 4f electron of trivalent Ce at the Fermi level, which can make an insulator a metal. A partly filled 4f shell has several states in r²SCAN, and a calculation can end in one that is up to 0.1 eV per atom above the lowest.", "A partly filled 5f shell has several states in r²SCAN, and a calculation can end in one that is up to 0.1 eV per atom above the lowest, with another gap and another ranking of the magnetic orders.", "r²SCAN puts the filled 5f levels of plutonium too high and the empty ones too low, so the real gap may be much wider than r²SCAN's.", "r²SCAN+rVV10 can choose the wrong magnetic order, or give one to a crystal that really has none."], "caution": "Some of these results are doubtful; see the notes after them.", "structure": {"cell": {"a": 7.302, "b": 4.195, "c": 7.96, "beta": 107.8}, "sites": [["Rb", "1a", 0, 0, 0], ["Rb", "1e", 0.5, 0.5, 0], ["Ce", "1f", 0, 0.5, 0.5], ["Pu", "1g", 0.5, 0, 0.5], ["S", "2m", 0.2364, 0, 0.6986], ["S", "2n", 0.272, 0.5, 0.3043]], "relaxed_in": "r²SCAN+rVV10", "starting_structure": "a calculated one from the Alexandria database"}, "values": {"mean_charges_e": null}, "ground_state": {"method": "r²SCAN+rVV10", "program": "our DFT code", "energy_above_hull_meV_per_atom": 0, "magnetic_order": "ferrimagnetic", "kind_of_order_is_decided_in_this_method": false}, "notes_on_the_results": {"notes": ["A run for this analysis departs from the ground state's: the energy differs by over 25 meV per atom. So one of the two isn't converged, or they are in different states. For that reason its figures, which follow, don't count as the crystal's values.", "Bader charges, in e, as each element's mean: Rb +0.80, Ce +1.89, Pu +1.83 and S −1.33.", "The atoms' regions have mean volumes, in Å³, of: Rb 28.0, Ce 20.5, Pu 21.1 and S 33.6.", "The remaining notes are on the crystal's structure and ground state.", "The ground state's moments on plutonium are the spins alone, without the orbital moments that spin–orbit coupling brings. The real moments on plutonium, and their order, may be quite different, or they may vanish.", "The magnetic order is undecided, since the states that were compared may fill their orbitals differently.", "An earlier run with moments ended about 23 meV per atom below the ground state that is given, in a state of the electrons that the final runs didn't find again. So the crystal's energy is probably too high by about that, and the differences between its magnetic orders are in doubt."]}, "run_times": {"this_property": ["Our DFT code, r²SCAN+rVV10 single point with Bader charges (8 atoms, 384 k-points, spin-polarised): 3.0 min on 16 vCPUs (Intel Xeon)."]}}